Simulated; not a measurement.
{"formula": "Li2PbCdO4", "space_group": "I-42m", "property": "band gap", "method": {"name": "HSE06, without phonons or spin–orbit coupling, but for the values that name the coupling", "program": "dft", "known_error": "In our tests on 31 oxides and halides of Zn, Cd, Ga, In, Ge, Sn or Sb, HSE06's gap was nearly always narrower than the measured one, by 0.55 eV on average."}, "notes": ["HSE06's band edges were sought on its k-mesh, at points where the ground state's bands lie at or near their edges, and where its own levels pointed to a narrower gap. So a place that symmetry doesn't fix is usually taken from those bands, and is only rough.", "The change that spin–orbit coupling makes to the gap is from HSE06 made self-consistent with it.", "Coordinates of k are in the reciprocal axes of the conventional cell."], "structure": {"cell": {"a": 5.165, "c": 7.551}, "sites": [["Li", "4d", 0, 0.5, 0.25], ["Pb", "2a", 0, 0, 0], ["Cd", "2b", 0, 0, 0.5], ["O", "8i", 0.2397, 0.2397, 0.1486]], "relaxed_in": "r²SCAN", "starting_structure": "a calculated one from the Alexandria database"}, "values": {"band_gap_eV": 2.05, "gap_type": "indirect", "valence_top_at": "near k = (0.29, 0.29, 0.86)", "conduction_bottom_at": "Γ", "least_direct_gap_eV": 2.09, "least_direct_gap_at": "Γ", "band_gap_with_spin_orbit_eV": 2.05, "least_direct_gap_with_spin_orbit_eV": 2.1}, "ground_state": {"method": "r²SCAN", "program": "dft", "energy_above_hull_meV_per_atom": 42, "band_gap_eV": 1.12, "band_gap_with_spin_orbit_eV": 1.13, "magnetic_order": "none"}, "run_times": {"this_property": ["HSE06 single point with band energies, 2 runs (8 atoms): 13 s (6×6×6 k-mesh, bands at 2 k-points) and 14 s (75 k-points, bands at 1 k-point) on 16 vCPUs.", "HSE06+SOC single point with band energies (8 atoms, 75 k-points, bands at 1 k-point): 30 s on 16 vCPUs (Intel Xeon).", "Together these used 15 vCPU-minutes."]}}